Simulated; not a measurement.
{"material": "amorphous SiO₂/largely crystalline HfO₂ with an oxide layer of 50% Ge and 50% La", "family": "dipole layers between amorphous silica and largely crystalline hafnia", "design": {"dopant": "Ge", "codopant": "La", "share": 50}, "added_cations_1e14_per_cm2": {"Ge": 3.63, "La": 3.63}, "method": "Learned potentials made this structure. NEP89 quenched the two films, and PET-MAD relaxed them, and then, with every mass set to 25 u, melted the middle of the stack at 5000 K, held it at 3200 K for 4.5 ps, cooled it to 1400 K in 9 ps and then to 100 K, and relaxed it. r²SCAN at 500 eV (PAW, Γ point, dipole correction) then relaxed it for up to 12 steps, towards 0.12 eV/Å. Atoms tagged 0 stayed where the potentials put them, and those tagged 2 moved as one body. The undoped stacks' and crystalline oxides' values were calculated beforehand in the DFT code, with the same PAW files. A threshold shift is the vacuum step of a blank, which is the same stack with a layer of HfO₂, less this stack's.", "check_against_measurements": "This method missed its check: for six elements, differences between mean shifts were 0.32 V off, where 0.25 was allowed and predicting no change gives 0.44. That supports a large change's direction, and not its size. The other quantities are unchecked. No measured shift was compared for Ge.", "limits": "There is no silicon channel, gate metal or fixed charge, and the layer was put at the interface by hand. The potentials have no explicit long-range electrostatics. PET-MAD's energies favour large dipoles more than r²SCAN's do, so it probably exaggerates differences between layers. The slab's free faces can set its gap. The melt's height is fixed by an assumed volume for each oxide, which the added thickness mostly repeats.", "note": "This is one small glass. Its step scatters from glass to glass by 0.6 to 1.2 V, depending on the layer, so only the mean of many is a prediction. A state's shares are as the DFT code divides it among the atoms, and another division would give other shares.", "zero_of_the_shifts": "The blank only adds HfO₂ to HfO₂, which should shift nothing, yet its vacuum step lies 0.26 ± 0.05 V from that of the stack with no layer, for an unknown cause. So the zero of these shifts is unsure by about that much, and those from the blank were mostly more negative than the measured ones.", "threshold_shift_of_all_cells_V": {"mean": -0.325, "standard_error": 0.071, "cells": 128, "mean_from_the_stack_with_no_layer": -0.06}, "r2SCAN": {"vacuum_step_hafnia_less_silica_eV": 0.285, "slab_gap_eV": 3.497, "highest_filled_state_shares": {"O": 0.96, "Si": 0.0, "Hf": 0.04, "Ge": 0.0, "La": 0.0}, "lowest_empty_state_shares": {"O": 0.57, "Si": 0.1, "Hf": 0.06, "Ge": 0.08, "La": 0.19}, "threshold_shift_V": -2.284, "largest_force_left_eV_per_angstrom": 0.064, "dopants": {"Ge": {"effective_coordination_number": 4.01, "oxygen_bond_angstrom": 1.757, "share_of_its_oxygens_on_Si": 0.41, "share_of_its_oxygens_on_Hf": 0.65}, "La": {"effective_coordination_number": 5.3, "oxygen_bond_angstrom": 2.402, "share_of_its_oxygens_on_Si": 0.53, "share_of_its_oxygens_on_Hf": 0.58}}, "Si_O_Si_bridges": 40, "oxygens_on_one_Si": 16, "O_O_bonds": 0}, "HSE06_on_that_structure": {"vacuum_step_hafnia_less_silica_eV": 0.238, "slab_gap_eV": 4.562}, "structure_from_the_learned_potentials": {"cell_angstrom": [10.5, 10.5, 29.0], "elements": "O O O O Si O O Si O O O Si O O Si O O Si O O O O O O O O O O Si O Si O Si O O Si O Si O O O O Si O Si O O Si O O Si Si Si O O Si O O O O O Si Si O Si Si O Si Si Si O O O O O O O O O O O Hf Hf O Hf Hf O O O O O O O O O O O O O Hf O Hf O Hf O O O Hf O O O O Hf O O O O O Hf O Hf O Hf Hf Hf Hf Hf Hf Hf Hf O O O Hf Hf O O Hf O O O Hf O Hf O Ge O O Ge O O La O Ge La O O O O O Ge O La O O La", "tags": "1011110101001111001100110100100110001000100101010101011100000001010010011121111122212121112221212222221212111222111122121121111121221222222211121111111111111111111111", "positions_angstrom": [[1.088, 1.658, 10.033], [8.316, 8.392, 5.331], [1.11, 9.136, 15.544], [8.343, 7.72, 12.226], [1.178, 1.444, 11.732], [5.722, 4.211, 16.652], [6.318, 6.711, 5.153], [4.463, 3.67, 10.256], [1.421, 1.264, 5.406], [1.894, 5.724, 12.461], [6.534, 1.057, 5.832], [5.37, 5.598, 5.844], [5.052, 0.608, 10.677], [4.359, 5.108, 9.489], [8.039, 1.213, 16.581], [2.493, 0.598, 12.185], [9.181, 1.003, 5.473], [1.27, 0.757, 8.704], [2.756, 8.215, 11.41], [6.842, 6.356, 11.067], [0.269, 9.429, 5.607], [5.67, 9.144, 5.639], [8.083, 8.766, 9.843], [3.129, 7.478, 8.861], [2.613, 5.385, 7.448], [5.855, 6.993, 13.458], [7.86, 4.992, 8.009], [8.038, 2.604, 7.189], [7.189, 6.484, 12.692], [3.978, 0.631, 5.607], [2.709, 4.539, 6.063], [9.086, 6.342, 9.761], [2.1, 8.261, 9.871], [3.137, 3.019, 6.36], [5.168, 0.045, 7.905], [8.206, 8.943, 8.232], [1.512, 9.693, 9.316], [0.126, 0.5, 5.99], [1.202, 4.577, 5.471], [2.591, 0.856, 7.777], [10.283, 0.676, 11.994], [9.595, 8.329, 7.653], [6.825, 8.054, 5.914], [5.77, 3.174, 11.165], [2.78, 1.459, 6.276], [4.337, 2.508, 9.09], [8.992, 4.563, 5.669], [5.848, 1.617, 11.741], [10.44, 6.802, 5.679], [8.838, 1.949, 17.846], [10.389, 5.257, 6.152], [1.541, 7.212, 11.953], [3.793, 6.082, 8.288], [7.311, 2.316, 15.676], [9.42, 3.722, 9.833], [3.752, 0.292, 13.168], [3.939, 5.173, 5.176], [8.042, 10.459, 7.666], [7.034, 8.044, 7.543], [0.086, 0.824, 7.602], [4.993, 6.322, 7.245], [9.786, 8.22, 6.038], [7.77, 4.099, 6.659], [6.81, 1.623, 9.204], [9.235, 4.966, 8.878], [5.296, 1.154, 9.134], [6.305, 4.276, 6.001], [5.329, 0.082, 6.282], [8.128, 7.282, 10.606], [7.97, 1.132, 6.554], [10.423, 5.112, 7.786], [0.856, 7.302, 10.44], [4.465, 8.225, 15.612], [1.33, 4.964, 18.369], [5.702, 7.111, 23.793], [6.296, 5.865, 18.932], [9.553, 0.135, 20.215], [9.272, 7.018, 20.197], [3.722, 3.666, 19.971], [8.868, 5.001, 17.922], [8.465, 1.86, 22.031], [1.745, 8.857, 23.42], [4.331, 0.108, 22.32], [3.359, 0.348, 14.735], [9.579, 3.61, 22.32], [10.393, 3.56, 18.174], [5.743, 5.354, 21.837], [1.586, 7.408, 19.866], [0.472, 3.665, 16.27], [9.435, 3.645, 20.143], [8.144, 7.106, 23.846], [2.892, 0.108, 23.844], [3.216, 5.358, 22.032], [9.253, 7.797, 15.126], [0.452, 7.11, 23.792], [6.959, 0.406, 19.975], [5.702, 3.607, 23.795], [0.494, 8.856, 21.834], [2.893, 3.607, 23.847], [1.744, 5.357, 23.419], [8.144, 0.107, 23.844], [6.997, 8.856, 23.421], [6.827, 7.245, 16.678], [1.745, 1.855, 23.42], [4.109, 7.028, 20.14], [0.493, 5.358, 21.833], [5.344, 8.993, 18.65], [2.901, 9.423, 16.243], [6.974, 0.086, 17.252], [3.216, 1.859, 22.031], [8.467, 8.857, 22.03], [8.464, 5.359, 22.03], [5.134, 7.172, 17.806], [6.984, 3.473, 19.633], [4.567, 9.407, 12.971], [0.656, 7.907, 13.138], [8.143, 3.609, 23.847], [5.743, 1.85, 21.838], [3.16, 8.841, 19.628], [0.492, 1.849, 21.836], [8.115, 8.795, 16.531], [6.922, 9.33, 14.616], [6.995, 1.856, 23.422], [8.12, 5.362, 19.729], [2.934, 1.74, 18.894], [10.422, 8.827, 19.648], [2.596, 5.66, 19.786], [2.151, 4.651, 16.39], [4.33, 3.609, 22.324], [5.294, 3.994, 18.619], [2.893, 7.107, 23.845], [5.744, 8.855, 21.837], [1.573, 9.936, 19.245], [9.581, 0.108, 22.318], [6.996, 5.357, 23.422], [3.216, 8.858, 22.03], [0.452, 3.61, 23.789], [4.331, 7.11, 22.321], [5.703, 0.109, 23.793], [0.452, 0.108, 23.792], [2.956, 3.953, 14.463], [8.318, 1.766, 19.868], [3.235, 3.105, 17.282], [9.581, 7.108, 22.318], [1.084, 2.186, 18.922], [0.491, 7.641, 14.906], [4.106, 0.235, 20.027], [1.104, 2.874, 12.51], [5.695, 0.213, 18.862], [3.164, 8.107, 17.744], [3.796, 5.579, 17.992], [7.73, 4.889, 15.828], [3.329, 0.459, 17.359], [5.453, 8.512, 14.193], [8.817, 9.986, 13.384], [4.871, 1.527, 13.08], [9.398, 8.698, 17.958], [1.39, 6.315, 15.522], [8.941, 0.162, 15.707], [7.354, 1.137, 12.077], [2.377, 4.075, 12.805], [7.834, 5.33, 13.553], [8.758, 1.69, 10.141], [5.236, 1.857, 18.28], [3.304, 3.638, 11.385], [4.773, 2.152, 15.794]]}, "structure_after_r2SCAN": {"cell_angstrom": [10.5, 10.5, 29.0], "elements": "O O O O Si O O Si O O O Si O O Si O O Si O O O O O O O O O O Si O Si O Si O O Si O Si O O O O Si O Si O O Si O O Si Si Si O O Si O O O O O Si Si O Si Si O Si Si Si O O O O O O O O O O O Hf Hf O Hf Hf O O O O O O O O O O O O O Hf O Hf O Hf O O O Hf O O O O Hf O O O O O Hf O Hf O Hf Hf Hf Hf Hf Hf Hf Hf O O O Hf Hf O O Hf O O O Hf O Hf O Ge O O Ge O O La O Ge La O O O O O Ge O La O O La", "tags": "1011110101001111001100110100100110001000100101010101011100000001010010011121111122212121112221212222221212111222111122121121111121221222222211121111111111111111111111", "positions_angstrom": [[1.008, 1.734, 9.937], [8.316, 8.392, 5.331], [0.708, 9.345, 15.06], [8.049, 7.669, 12.142], [1.036, 1.448, 11.602], [5.204, 4.403, 16.321], [6.318, 6.711, 5.153], [4.34, 3.68, 10.225], [1.421, 1.264, 5.406], [1.514, 5.681, 12.257], [6.534, 1.057, 5.832], [5.37, 5.598, 5.844], [5.022, 0.631, 10.596], [4.316, 5.125, 9.489], [7.574, 1.39, 16.23], [2.391, 0.628, 11.899], [9.181, 1.003, 5.473], [1.27, 0.757, 8.704], [2.543, 8.136, 11.371], [6.571, 6.436, 10.826], [0.269, 9.429, 5.607], [5.67, 9.144, 5.639], [8.043, 8.786, 9.825], [3.151, 7.507, 8.821], [2.613, 5.385, 7.448], [5.548, 6.964, 13.306], [7.86, 4.992, 8.009], [8.038, 2.604, 7.189], [6.848, 6.463, 12.475], [3.978, 0.631, 5.607], [2.709, 4.539, 6.063], [8.98, 6.321, 9.782], [2.053, 8.245, 9.786], [3.137, 3.019, 6.36], [5.168, 0.045, 7.905], [8.206, 8.943, 8.232], [1.504, 9.71, 9.294], [0.126, 0.5, 5.99], [1.202, 4.577, 5.471], [2.591, 0.856, 7.777], [10.155, 0.644, 11.791], [9.595, 8.329, 7.653], [6.825, 8.054, 5.914], [5.641, 3.219, 11.133], [2.78, 1.459, 6.276], [4.232, 2.526, 9.051], [8.992, 4.563, 5.669], [5.762, 1.662, 11.674], [10.44, 6.802, 5.679], [8.36, 2.146, 17.481], [10.389, 5.257, 6.152], [1.24, 7.176, 11.749], [3.793, 6.082, 8.288], [6.829, 2.498, 15.347], [9.471, 3.739, 9.829], [3.604, 0.309, 12.918], [3.939, 5.173, 5.176], [8.042, 10.459, 7.666], [7.034, 8.044, 7.543], [0.086, 0.824, 7.602], [4.993, 6.322, 7.245], [9.786, 8.22, 6.038], [7.77, 4.099, 6.659], [6.723, 1.745, 9.101], [9.235, 4.966, 8.878], [5.238, 1.208, 9.078], [6.305, 4.276, 6.001], [5.329, 0.082, 6.282], [7.954, 7.275, 10.526], [7.97, 1.132, 6.554], [10.423, 5.112, 7.786], [0.758, 7.28, 10.16], [4.055, 8.332, 15.334], [0.844, 5.15, 18.062], [5.201, 7.334, 23.404], [5.818, 6.045, 18.565], [9.07, 0.352, 19.829], [8.774, 7.239, 19.808], [3.241, 3.876, 19.648], [8.418, 5.197, 17.55], [7.964, 2.083, 21.642], [1.244, 9.08, 23.03], [3.83, 0.331, 21.931], [3.092, 0.393, 14.432], [9.078, 3.833, 21.931], [9.927, 3.731, 17.798], [5.242, 5.578, 21.448], [1.105, 7.621, 19.532], [0.099, 3.858, 15.935], [8.959, 3.862, 19.762], [7.643, 7.329, 23.456], [2.391, 0.33, 23.455], [2.715, 5.581, 21.642], [8.884, 7.93, 14.869], [-0.05, 7.333, 23.402], [6.501, 0.574, 19.594], [5.201, 3.83, 23.406], [-0.007, 9.079, 21.445], [2.392, 3.83, 23.458], [1.243, 5.58, 23.03], [7.642, 0.33, 23.454], [6.496, 9.08, 23.031], [6.373, 7.422, 16.358], [1.244, 2.078, 23.03], [3.632, 7.228, 19.746], [-0.008, 5.581, 21.444], [4.836, 9.193, 18.255], [2.465, 9.586, 15.922], [6.5, 0.262, 16.871], [2.714, 2.082, 21.642], [7.966, 9.08, 21.641], [7.963, 5.582, 21.64], [4.642, 7.35, 17.469], [6.509, 3.676, 19.273], [4.368, 9.418, 12.688], [0.247, 7.885, 12.824], [7.642, 3.832, 23.458], [5.242, 2.072, 21.448], [2.675, 9.042, 19.272], [-0.009, 2.072, 21.446], [7.65, 8.958, 16.225], [6.608, 9.389, 14.303], [6.494, 2.079, 23.032], [7.656, 5.564, 19.354], [2.45, 1.928, 18.582], [9.952, 9.06, 19.294], [2.086, 5.873, 19.468], [1.776, 4.842, 16.161], [3.829, 3.832, 21.934], [4.801, 4.183, 18.289], [2.392, 7.33, 23.456], [5.242, 9.078, 21.448], [1.109, 10.151, 18.861], [9.08, 0.332, 21.929], [6.494, 5.58, 23.032], [2.714, 9.081, 21.641], [-0.049, 3.832, 23.4], [3.83, 7.332, 21.931], [5.202, 0.332, 23.404], [-0.05, 0.331, 23.402], [2.714, 4.067, 14.294], [7.81, 1.983, 19.507], [2.802, 3.282, 17.033], [9.08, 7.331, 21.929], [0.61, 2.381, 18.584], [0.114, 7.762, 14.621], [3.644, 0.426, 19.677], [0.923, 2.835, 12.425], [5.206, 0.398, 18.518], [2.66, 8.271, 17.397], [3.29, 5.766, 17.645], [7.22, 5.041, 15.527], [2.87, 0.636, 17.024], [5.146, 8.525, 13.978], [8.645, 9.986, 13.199], [4.728, 1.536, 12.946], [8.984, 8.901, 17.589], [1.102, 6.521, 15.244], [8.516, 0.351, 15.39], [7.271, 1.195, 11.971], [2.126, 4.104, 12.656], [7.457, 5.226, 13.228], [8.674, 1.75, 10.062], [4.779, 2.049, 17.958], [3.135, 3.66, 11.296], [4.333, 2.309, 15.504]]}, "run_times": ["melt and quench of 2 cells with the learned potential PET-MAD, 64 runs (166 atoms): 2,904 to 7,029 s each on 4 vCPUs (AMD EPYC, Intel Xeon).", "r²SCAN relaxation, 128 runs (166 atoms): 100 to 1,535 s each on 16 vCPUs (AMD EPYC, Intel Xeon).", "HSE06 single point, 4 runs (166 atoms): 404 to 807 s each on 16 vCPUs (AMD EPYC, Intel Xeon)."]}